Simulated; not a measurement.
{"formula": "Y2MnCo3", "space_group": "P6_3/mmc", "property": "plasma frequency and Fermi velocity", "method": {"name": "r²SCAN", "program": "The DFT code and BoltzTraP2 26.3.1", "known_error": "In our tests on 28 metals, its plasma frequencies missed the measured ones by 13% in the median and were mostly too high, most of all in the magnets Fe and FeSn, at 1.7 and 2.6 times the measured."}, "notes": ["BoltzTraP2 interpolated the bands from 520 irreducible k-points. The sums over the Fermi surface are at 300 K, without spin–orbit coupling. The plasma frequency is Drude's, unscreened. All electrons are taken to have one mean free path λ, which isn't calculated. Correlations that make electrons heavier are left out.", "These are the figures of the magnetic order that is given, and can change much with that order.", "The remaining notes are on the crystal's structure and ground state.", "r²SCAN puts the magnetic metals Cr, Fe and Co too low in energy beside many of their compounds, so one that has been made can seem unstable, most of all where that element is among its competing phases.", "r²SCAN can give a metal moments that are too large, or that the real one lacks, and can choose the wrong order."], "values": {"plasma_frequency_eV": 3.12, "rms_fermi_velocity_1e5_m_per_s": 2.96, "resistivity_times_mean_free_path_1e-16_ohm_m2": 17.4, "lowest_plasma_frequency_eV": 3.11, "highest_plasma_frequency_eV": 3.16, "resistivity_times_mean_free_path_along_best_axis_1e-16_ohm_m2": 16.8, "resistivity_times_mean_free_path_along_worst_axis_1e-16_ohm_m2": 18.6, "spin_polarisation_of_current_percent": 43}, "structure": {"cell": {"a": 5.13, "c": 8.647}, "sites": [["Y", "4f", "1/3", "2/3", 0.0665], ["Mn", "2a", 0, 0, 0], ["Co", "6h", 0.8327, 0.6654, 0.25]], "relaxed_in": "r²SCAN", "starting_structure": "a calculated one from the Alexandria database"}, "ground_state": {"method": "r²SCAN", "program": "dft", "energy_above_hull_meV_per_atom": 74, "magnetic_order": "ferromagnetic"}, "notes_on_the_results": {"notes": ["The plasma frequency is 3.11 eV in the ab plane and 3.16 along c, with a root mean square of 3.12.", "The resistivity times λ is 16.8 × 10⁻¹⁶ Ω m² in the ab plane and 18.6 along c, with a harmonic mean of 17.4.", "The mean plasma frequency is 2.65 eV for the majority spin and 1.66 eV for the minority spin, which add in squares. In these sums the two spins have 0.23 and 0.47 states per eV and atom, with root-mean-square velocities of 4.39 and 1.92 × 10⁵ m/s. With one relaxation time, the current's spin polarisation is 43%, in favour of the majority spin."]}, "run_times": {"this_property": ["r²SCAN single point with band energies, 8 runs (12 atoms, 600 k-points, spin-polarised): from 20 s (bands at 48 k-points) to 71 s (bands at 320 k-points) on 16 vCPUs (Intel Xeon), summing to 6.0 min.", "BoltzTraP2, band interpolation and Boltzmann transport, 4 runs (12 atoms, 21 bands): from 6 s (48 irreducible k-points) to 9 s (520 irreducible k-points) on 4 vCPUs (AMD EPYC), summing to 30 s.", "Together these used 98 vCPU-minutes."]}}